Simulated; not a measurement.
{"formula": "Ba2CuGa", "space_group": "R3m", "property": "electric field gradients and quadrupole couplings", "method": {"name": "r²SCAN+rVV10", "program": "dft", "known_error": "In our tests on 74 crystals, 83 quadrupole couplings of various elements lay typically 10% from the measured ones, and within 25% four times in five, though small ones can be far off."}, "notes": ["The gradients are for atoms at rest. Vzz is the tensor's principal value of largest size. A coupling is the size of eQVzz/h, for the isotope's tabulated quadrupole moment Q (Stone, IAEA, INDC(NDS)-0833, 2021). A site's number counts its element's sites in the structure's order."], "caution": "Some of these results are doubtful; see the notes after them.", "values": {"sites": {"Ba1": {"Vzz_1e21_V_per_m2": -2.63, "asymmetry": 0.0, "isotope": "137Ba", "quadrupole_coupling_size_MHz": 15.0, "highest_NQR_line_MHz": 7.52}, "Ba2": {"Vzz_1e21_V_per_m2": -2.78, "asymmetry": 0.0, "isotope": "137Ba", "quadrupole_coupling_size_MHz": 15.9, "highest_NQR_line_MHz": 7.93}, "Cu": {"Vzz_1e21_V_per_m2": 6.24, "asymmetry": 0.0, "Vzz_axis": "along c", "isotope": "63Cu", "quadrupole_coupling_size_MHz": 33.2, "highest_NQR_line_MHz": 16.6}, "Ga": {"Vzz_1e21_V_per_m2": 0.87, "asymmetry": 0.0, "isotope": "69Ga", "quadrupole_coupling_size_MHz": 3.59, "highest_NQR_line_MHz": 1.79}}}, "structure": {"cell": {"a": 4.48, "c": 26.152}, "sites": [["Ba", "3a", 0, 0, 0], ["Ba", "3a", 0, 0, 0.1626], ["Cu", "3a", 0, 0, 0.4146], ["Ga", "3a", 0, 0, 0.7479]], "relaxed_in": "r²SCAN+rVV10", "starting_structure": "a calculated one from the Alexandria database"}, "ground_state": {"method": "r²SCAN+rVV10", "program": "dft", "energy_above_hull_meV_per_atom": 26, "magnetic_order": "none"}, "notes_on_the_results": {"notes": ["By Löwdin's projections, Cu's d orbitals hold 9.73 electrons, and dxy + dx²−y² − (dxz + dyz)/2 − dz² is −0.03, with z along the axis of Vzz. These counts move charge from anions to cations, so they compare only between sites with like neighbours, and to about 0.03 electron. A positive imbalance makes Vzz more positive, but uneven p orbitals, which aren't counted, often outweigh it.", "At Ba1, Ba2 and Ga, a coarser mesh of k-points may change the gradient by up to a quarter, or by 0.04 × 10²¹ V/m² where it is small."]}, "run_times": {"this_property": ["r²SCAN+rVV10 single point with electric field gradients, 2 runs (4 atoms): 16 s (2,916 k-points) and 38 s (8,000 k-points) on 16 vCPUs (AMD EPYC).", "r²SCAN+rVV10 single point (4 atoms, 1,350 k-points): 39 s on 4 vCPUs (AMD EPYC).", "Together these used 17 vCPU-minutes."]}}